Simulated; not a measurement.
{"formula": "Ca2Pd3Au", "space_group": "R-3m", "property": "Bader charges", "method": {"name": "r²SCAN, with Bader's analysis of the density", "program": "our DFT code", "known_error": "In our tests on over 100 crystals, our DFT code's and VASP's mean charges of an element differed by 0.01 e in the median, and by about 0.3 e at most, in perchlorates, where our DFT code's match a calculation with all the electrons."}, "notes": ["A Bader charge is not an oxidation state: in a salt it's usually smaller, and in an alloy it also counts how the atoms share the space.", "Our own script averages the atoms' charges, and gives any maximum of the density on a bond between two like atoms of a non-metal or metalloid to those atoms.", "Electrons between the atoms, as in an electride, count as an atom's unless the density has a maximum there.", "The values leave out spin–orbit coupling."], "values": {"mean_charges_e": {"Ca": 1.39, "Pd": -0.65, "Au": -0.82}, "mean_basin_volumes_Å3": {"Ca": 13.8, "Pd": 21.6, "Au": 23.8}}, "structure": {"cell": {"a": 5.49, "c": 13.346}, "sites": [["Ca", "6c", 0, 0, 0.3757], ["Pd", "9d", 0.5, 0, 0.5], ["Au", "3a", 0, 0, 0]], "relaxed_in": "r²SCAN", "starting_structure": "a calculated one, made by putting other elements into a structure from the Materials Project or the Crystallography Open Database and relaxing it with the learned potential PET-OMat"}, "ground_state": {"method": "r²SCAN", "program": "our DFT code", "energy_above_hull_meV_per_atom": 0, "magnetic_order": "none"}, "run_times": {"this_property": ["Our DFT code, r²SCAN single point with Bader charges (6 atoms, 9×9×9 k-mesh): 14 s on 4 vCPUs (AMD EPYC)."]}}